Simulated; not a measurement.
{"formula": "YBi(PO4)2", "space_group": "I-4m2", "property": "Bader charges", "method": {"name": "r²SCAN, with Bader's analysis of the density", "program": "our DFT code", "known_error": "In our tests on over 100 crystals, our DFT code's and VASP's mean charges of an element differed by 0.01 e in the median, and by about 0.3 e at most, in perchlorates, where our DFT code's match a calculation with all the electrons."}, "notes": ["A Bader charge is not an oxidation state: in a salt it's usually smaller, and in an alloy it also counts how the atoms share the space.", "Our own script averages the atoms' charges, and gives any maximum of the density on a bond between two like atoms of a non-metal or metalloid to those atoms.", "The values leave out spin–orbit coupling.", "The remaining notes are on the crystal's structure and ground state.", "With spin–orbit coupling a gap in r²SCAN is usually too narrow, so it needn't be nearer the real one than the gap without."], "structure": {"cell": {"a": 7.015, "c": 6.11}, "sites": [["Y", "2a", 0, 0, 0], ["Bi", "2c", 0, 0.5, 0.25], ["P", "2b", 0, 0, 0.5], ["P", "2d", 0, 0.5, 0.75], ["O", "8i", 0.1696, 0, 0.6606], ["O", "8i", 0.3247, 0, 0.0966]], "relaxed_in": "r²SCAN", "starting_structure": "a calculated one, made by putting other elements into a structure from the Materials Project or the Crystallography Open Database and relaxing it with the learned potential PET-OMat"}, "values": {"mean_charges_e": {"Y": 2.36, "Bi": 2.19, "P": 3.87, "O": -1.54}, "mean_basin_volumes_Å3": {"Y": 12.1, "Bi": 15.6, "P": 2.8, "O": 14.6}}, "ground_state": {"method": "r²SCAN", "program": "our DFT code", "energy_above_hull_meV_per_atom": 22, "magnetic_order": "none"}, "notes_on_the_results": {"notes": ["The remaining notes are on the crystal's structure and ground state.", "Without spin–orbit coupling, a wide gap in r²SCAN of an oxide of Bi is typically within about 10% of the measured edge of absorption."]}, "run_times": {"this_property": ["Our DFT code, r²SCAN single point with Bader charges (12 atoms, 256 k-points): 24 s on 4 vCPUs (AMD EPYC)."]}}